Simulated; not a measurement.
{"formula": "GdSc3(BO3)4", "space_group": "P-1", "property": "band gap", "method": {"name": "HSE06, without phonons or spin–orbit coupling", "program": "dft", "known_error": "In our tests on 19 crystals other than halides to which it gave over 6 eV, HSE06 missed the measured gap, mostly an edge of absorption, by 0.65 eV on average, and was usually too narrow."}, "notes": ["Whether the gap is direct is left open, since the calculated cell is nearly 2 copies of a smaller one, whose bands it folds together.", "HSE06 with spin–orbit coupling isn't set up here for magnets.", "The remaining notes are on the crystal's structure and ground state.", "r²SCAN can choose the wrong magnetic order, or give one to a crystal that really has none."], "caution": "The crystal's structure or ground state is in some doubt; see the notes after the results.", "structure": {"cell": {"a": 4.824, "b": 5.928, "c": 7.684, "alpha": 105.29, "beta": 90.21, "gamma": 90.07}, "sites": [["Gd", "1a", 0, 0, 0], ["Sc", "1b", 0, 0, 0.5], ["Sc", "1e", 0.5, 0.5, 0], ["Sc", "1h", 0.5, 0.5, 0.5], ["B", "2i", 0.0029, 0.4916, 0.7451], ["B", "2i", 0.4966, 0.9959, 0.2608], ["O", "2i", 0.1433, 0.3531, 0.5996], ["O", "2i", 0.1528, 0.6216, 0.8901], ["O", "2i", 0.2127, 0.9959, 0.2674], ["O", "2i", 0.2835, 0.494, 0.2513], ["O", "2i", 0.3502, 0.8531, 0.6067], ["O", "2i", 0.377, 0.152, 0.8857]], "relaxed_in": "r²SCAN", "starting_structure": "a guess, made by putting other elements into another crystal's structure, and relaxing or resizing it with learned potentials"}, "values": {"band_gap_eV": 6.14, "gap_type": null, "least_direct_gap_eV": null, "band_gap_with_spin_orbit_eV": null}, "ground_state": {"method": "r²SCAN", "program": "dft", "energy_above_hull_meV_per_atom": 19, "band_gap_eV": 4.63, "magnetic_order": "ferromagnetic", "kind_of_order_is_decided_in_this_method": false}, "notes_on_the_results": {"notes": ["The remaining notes are on the crystal's structure and ground state.", "Another structure of this formula, one built by analogy with a form of CeSc₃B₄O₁₂, in space group R32, lies 11 meV per atom below the crystal.", "The magnetic order is undecided, since the lowest states are too close to rank with confidence.", "The gap depends on the order: in r²SCAN and on the same k-points, another state, with opposed spins and no net moment, has a gap that is 0.07 eV wider."]}, "run_times": {"this_property": ["HSE06 single point with band energies (20 atoms, 24 k-points, bands at 6 k-points, spin-polarised): 48 s on 16 vCPUs (Intel Xeon)."]}}